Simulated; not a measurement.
{"step": "Mo(Cp)* + H* → Mo* + CpH*", "abbreviations": {"CpH": "cyclopentadiene, C5H6", "Cp": "cyclopentadienyl, C5H5"}, "face": "Mo₃Si(110)", "about": "Part of a network of reactions for the thermal atomic layer deposition of Mo3Si on itself. The slab was cut from the crystal at rev-vdW-DF2's lattice (a = 4.891 Å), and is 6.7 Å thick, with its lowest 44% of atoms held and Si outermost. In rev-vdW-DF2 it had the lowest surface energy of 15 endings of 5 low-index faces that aren't polar, each in its smallest cell, at chemical potentials midway between those of the film's equilibria with its two neighbouring solids. In rev-vdW-DF2's tests of this slab with Cl, CO and an adatom, a finer k-mesh than the energies' moved an energy of adsorption by up to 0.008 eV (0.5%), a wider cell (where the site was the same) by 0.005 eV (0.3%), and more held layers by 0.05 eV (3.1%), where the percentages are of those energies' mean size.", "method": "Plane-wave PAW DFT in our DFT code. rev-vdW-DF2 made the structures and vibrations, from starts that learned potentials proposed, and r²SCAN+rVV10, optB88-vdW and RPBE are single points on those structures. optB88-vdW is close kin to rev-vdW-DF2, so their agreement shows little, and RPBE has no dispersion, so it binds large fragments too weakly. A star marks what is adsorbed. Each fragment is alone in its cell on a clean face, where a film that grows is crowded and rough. Energies are electronic, with no zero-point energy unless they say so. The slab is Mo48Si24, with its lowest 32 atoms held, in a cell of 1.35 nm² by 22.5 Å, with a dipole correction. Its k-mesh is 2×2 shifted for structures and 3×3 shifted for energies, which are extrapolated from a Gaussian smearing of 0.2 eV. Each energy had a search for lower electronic states. rev-vdW-DF2's also tested for a magnet, and the other methods have spin only where it found one. Wavenumbers are with the slab held still, so by the reduced mass the stretch of a bond to one of its atoms is too low, by up to about half where that atom is much the lighter. Reactants and products are each at their lowest found, and apart, from runs that aren't among those timed here. Atoms count as bonded within 1.22 times the sum of their covalent radii plus 0.1 Å, and hollows of different stacking aren't told apart.", "search": "The learned potential PET-MAD began 64 scans, and refined the lowest, which it also tried at 24 other places. Another learned potential climbed from 32 copies of the lowest tops. DFT tried 1 of the lowest paths, and a lower one may exist. Moves between sites and conformers are taken to be faster than the step. One calculator jumped between all these structures, which is the likely cause of any warning on its trajectory's energy.", "known_errors": ["Against 15 barriers of small molecules on Ru, Rh, Ir and NiAl, derived from measurements (three are those of functionals that match molecular beams, one of them RPBE), the mean absolute error was 0.41 eV (46% of the mean size) in rev-vdW-DF2, 0.50 (55%) in r²SCAN+rVV10, 0.35 (39%) in optB88-vdW and 0.16 (18%) in RPBE. On average rev-vdW-DF2 put the 7 from the gas 0.56 eV (77%) too low, the 5 splittings on the surface 0.29 eV (31%) too low and the 3 recombinations 0.28 eV (22%) too high. In rev-vdW-DF2, 29 differences between them of over 0.2 eV (0.87 on average) were 58% off, and 86% had the right sign. So rev-vdW-DF2 missed our pass mark (0.2 eV and 25%, with differences under 50% off and 85% right in sign). RPBE met it. Trends between faces are barely tested. No measured case had a halogen, a precursor or a large ligand, or was on Mo or a silicide.", "In all 26 whole reactions that were checked against tabulated enthalpies (of metal halides, carbonyls and RuO₄), all four methods put the way from the gaseous precursor to the film too far uphill, by a mean 1.6 to 1.9 eV a molecule (47% to 57% of the mean size). Their spread doesn't show this error, and how it's shared among the steps is unknown.", "A random 162 steps were searched again on PET-MAD alone, about three times as hard and from another seed. In rev-vdW-DF2 its top was over 0.1 eV lower (about 14% of a typical barrier) in 24, and that much higher in 11. Only 10 of the lower ones were converged saddles that lead to the products, and those were at most 0.5 eV lower.", "As a test of the program alone, VASP made r²SCAN+rVV10 single points on the same structures for 1099 steps of smaller fragments without spin. Its barriers differed from our DFT code's by a mean 0.004 eV (0.6% of their mean size), and by at most 0.03."], "outcome": "On the lowest proposed path DFT couldn't converge this step's saddle, so the barrier is only an estimate, which may be too high or too low. The top is no stationary point: DFT relaxed it with its reacting coordinates held where PET-MAD's path was highest, and with springs on any other bond within the adsorbate that was about to part. Its distances from the slab were held too, as a first relaxation slid away from that point or was otherwise unsound. ", "reaction_energy_eV": {"rev-vdW-DF2": 1.74, "r²SCAN+rVV10": 1.87, "optB88-vdW": 1.72, "RPBE": 1.98, "range": "0.26 eV, 14% of their mean size (0.15 eV without RPBE)", "signs": "agree"}, "in_rev-vdW-DF2": {"apart": {"Mo(Cp)*": "Mo to 3 Mo and 3 Si", "H*": "H to 3 Mo", "Mo*": "Mo to 3 Mo and 3 Si", "CpH*": "C to 1 Mo and 1 Si; C to 1 Mo (×2); C to 1 Si"}, "at_the_top": {"bonds_to_the_slab_Å": {"Mo1–Mo(s)": [2.39, 2.61, 2.77], "Mo1–Si(s)": [2.53, 2.62, 2.83], "C6–Si(s)": [2.22]}, "own_bonds_Å": {"C2–C4": 1.5, "C4–C6": 1.53, "C6–C8": 1.44, "C2–C10": 1.37, "C8–C10": 1.43}, "bader_charge_e": -0.05, "bader_charges_e": {"Mo1": 0.18, "C2": -0.05, "C4": 0.01, "C6": -0.33, "C8": -0.09, "C10": -0.02}, "work_function_eV": {"clean": 4.7, "with_it": 3.99}, "d_band_centre_of_the_bonded_atoms_when_clean_eV": -0.36, "largest_move_of_a_slab_atom_Å": 0.21, "wavenumbers_cm-1": "75i 24i 36 70 86 134 152 160 202 320 507 672 737 748 791 830 844 900 915 955 1018 1054 1080 1105 1225 1246 1310 1356 1369 1485 2888 2904 2992 3112 3128 3136"}}, "notes_on_the_results": {"doubts": ["The minimum just before the top, with the reactants side by side, lies 0.11 eV below them apart, so the barrier from there is that much higher."]}, "run_times": ["a search for a fragment's poses with the learned potential PET-MAD (83 atoms): 507 s on 16 vCPUs (Intel Xeon).", "a search for a step's saddles with the learned potential PET-MAD (84 atoms): 5,193 s on 16 vCPUs (AMD EPYC).", "rev-vdW-DF2 search for a saddle and its ends in our DFT code, with the learned potential PET-MAD choosing the steps (84 atoms): 8,634 s on 16 vCPUs (AMD EPYC).", "rev-vdW-DF2 relaxation of a slab in our DFT code (72 atoms): 31 s on 16 vCPUs (AMD EPYC).", "rev-vdW-DF2 single point on a slab in our DFT code, with a search for lower electronic states, 3 runs (72 to 84 atoms): 19 to 312 s each on 16 vCPUs (AMD EPYC).", "r²SCAN+rVV10 single point on a slab in our DFT code, with a search for lower electronic states, 2 runs (72 to 84 atoms): 95 to 145 s each on 16 vCPUs (AMD EPYC).", "optB88-vdW single point on a slab in our DFT code, with a search for lower electronic states, 2 runs (72 to 84 atoms): 30 to 125 s each on 16 vCPUs (AMD EPYC, Intel Xeon).", "RPBE single point on a slab in our DFT code, with a search for lower electronic states, 2 runs (72 to 84 atoms): 39 to 46 s each on 16 vCPUs (AMD EPYC).", "searches for saddles and their ends with a learned potential, and not DFT (84 atoms): 55 s on one shared H100.", "rev-vdW-DF2 relaxation of a held top in our DFT code, with the learned potential PET-MAD choosing the steps (84 atoms): 91 s on 16 vCPUs (AMD EPYC).", "rev-vdW-DF2 force constants of an adsorbate by finite differences in our DFT code, 2 runs (84 atoms): 1,561 to 1,598 s each on 16 vCPUs (Intel Xeon)."]}